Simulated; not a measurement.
{"formula": "Ti2W4Al3C3", "space_group": "C2/c", "property": "orbital make-up of the electronic states", "method": {"name": "r²SCAN, with Löwdin's projections of the states", "program": "our DFT code", "known_error": "In our tests on 61 crystals, our DFT code and VASP agreed within 0.05 eV on a centre and 1 point on a share nine times in ten, but another choice of orbitals often changes a share by 10 to 60% of itself, and typically moves a centre by 0.1 eV, or by 0.3 for an early metal's d and 0.7 for a metal's p."}, "notes": ["Our DFT code projects the states on free atoms' orbitals, made orthogonal by Löwdin's method, and our own script averages over energy, so counts and shares are approximate.", "A shell's centre is the mean energy of the middle 80% of its filled states, over all its element's atoms, and its marks are the means around their 10% and 90% points. Its count includes its share of the bonds, so a formally empty shell has one too.", "Energies are from the Fermi level, and states are counted down to −17 eV. A shell may have gaps between its marks, so its centre is a mean and needn't be a level. Weight in a distant band can pull a mark far out, and the centre too.", "Densities of states are of both spins, and are converged to about 5%, except beside narrow peaks and in dips. Those at the Fermi level are averaged over about 0.1 eV, so beside a steep edge they take in its tail.", "The rest of the states lies in shells that aren't named, such as most elements' outer s, or in no orbital, as between the atoms. Most metals' empty p shells aren't projected on, so their neighbours' counts and shares take in part of that weight.", "These states are calculated without spin–orbit coupling, which would split W 5d."], "values": {"filled_shells": {"Ti 3d": {"electrons_per_atom": 2.9, "centre_eV": -2.83, "lower_mark_eV": -7.2, "upper_mark_eV": -0.5}, "W 5d": {"electrons_per_atom": 4.9, "centre_eV": -3.81, "lower_mark_eV": -8.4, "upper_mark_eV": -0.8}, "Al 3p": {"electrons_per_atom": 2.3, "centre_eV": -3.77, "lower_mark_eV": -7.7, "upper_mark_eV": -1.6}, "C 2p": {"electrons_per_atom": 3.2, "centre_eV": -5.61, "lower_mark_eV": -7.5, "upper_mark_eV": -3.2}}, "states_at_the_fermi_level_per_eV_per_atom": 0.41, "mean_states_per_eV_per_atom_in_ranges_from_the_fermi_level": {"−1.5 to 0 eV": 0.34, "−0.3 to 0 eV": 0.4, "0 to 0.3 eV": 0.39, "0 to 1.5 eV": 0.55}, "shares_at_the_fermi_level_percent": {"W 5d": 60, "Ti 3d": 23, "Al 3p": 6, "C 2p": 5, "the rest": 6}, "states_at_the_fermi_level_per_eV_per_atom_of_its_element": {"Ti 3d": 0.57, "W 5d": 0.73, "Al 3p": 0.1, "C 2p": 0.079}}, "structure": {"cell": {"a": 8.991, "b": 5.2, "c": 13.917, "beta": 102.45}, "sites": [["Ti", "8f", 0.053, 0.0834, 0.908], ["W", "8f", 0.1117, 0.4158, 0.0871], ["W", "8f", 0.2218, 0.4171, 0.4129], ["Al", "4e", 0, 0.5654, 0.25], ["Al", "8f", 0.1756, 0.092, 0.2501], ["C", "4c", 0.25, 0.25, 0], ["C", "8f", 0.082, 0.2455, 0.5]], "relaxed_in": "r²SCAN", "starting_structure": "a calculated one from the Open Quantum Materials Database"}, "ground_state": {"method": "r²SCAN", "program": "our DFT code", "energy_above_hull_meV_per_atom": 90, "magnetic_order": "none"}, "notes_on_the_results": {"notes": ["Within 1.5 eV of the Fermi level the density of states, per eV and atom and averaged over about 0.1 eV, is highest (0.75) at +1.35 eV. Within 1.5 eV of the Fermi level it is lowest (0.28) at −1.20 eV."]}, "run_times": {"this_property": ["Our DFT code, r²SCAN single point with density of states (24 atoms, 8×8×8 k-mesh, 15×15×15 k-mesh for the density of states): 6.4 min on 16 vCPUs (Intel Xeon)."]}}